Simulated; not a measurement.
{"formula": "OsAsS", "space_group": "P2_1/c", "property": "Bader charges", "method": {"name": "r²SCAN, with Bader's analysis of the density", "program": "our DFT code", "known_error": "In our tests on over 100 crystals, our DFT code's and VASP's mean charges of an element differed by 0.01 e in the median, and by about 0.3 e at most, in perchlorates, where our DFT code's match a calculation with all the electrons."}, "notes": ["A Bader charge is not an oxidation state: in a salt it's usually smaller, and in an alloy it also counts how the atoms share the space.", "Our own script averages the atoms' charges, and gives any maximum of the density on a bond between two like atoms of a non-metal or metalloid to those atoms.", "The values leave out spin–orbit coupling.", "The remaining notes are on the crystal's structure and ground state.", "The gap in r²SCAN is typically 20 to 30% too narrow, by our tests.", "With spin–orbit coupling a gap in r²SCAN is usually too narrow, so it needn't be nearer the real one than the gap without."], "structure": {"cell": {"a": 5.95, "b": 5.917, "c": 5.996, "beta": 111.15}, "sites": [["Os", "4e", 0.2166, 0.0053, 0.204], ["As", "4e", 0.3506, 0.6268, 0.1264], ["S", "4e", 0.1562, 0.1272, 0.8147]], "relaxed_in": "r²SCAN", "starting_structure": "a calculated one from the Materials Project"}, "values": {"mean_charges_e": {"Os": 0.37, "As": 0.15, "S": -0.52}, "mean_basin_volumes_Å3": {"Os": 15.9, "As": 16.9, "S": 16.4}}, "ground_state": {"method": "r²SCAN", "program": "our DFT code", "energy_above_hull_meV_per_atom": 0, "magnetic_order": "none"}, "run_times": {"this_property": ["Our DFT code, r²SCAN single point with Bader charges (12 atoms, 192 k-points): 65 s on 4 vCPUs (Intel Xeon)."]}}